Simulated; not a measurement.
{"material": "amorphous Si₁₇Te₆₇Se₁₆", "family": "selector and phase-change alloys", "design": {"base": "Te", "second": "Se", "second_percent": 16, "third": "Si", "third_percent": 17, "fourth": null, "fourth_percent": 0}, "nominal_atomic_percent": {"Se": 16.0, "Si": 17.0, "Te": 67.0}, "method": "One cell of this glass, which learned potentials quenched from the melt and DFT then relaxed. One cell's values scatter about the glass's. The melts were cooled under a load, which was chosen to bring six trial glasses near their measured densities. So fast a quench leaves more disorder than a real glass has, and the composition may really crystallise or unmix. VASP then calculated the cells in r²SCAN+rVV10 at one k-point, without spin. A cell counts as relaxed if no force is over 0.15 eV/Å. A learned potential proposes how the ions follow a strain or a field, and directions in which it slides are pinned. That can leave one cell's modulus a fifth too high. The moduli are Voigt's averages, an upper bound. Neighbours are counted within 0.4 Å of the sum of their covalent radii but not across four-membered rings, and their means are over the atoms. The mean bond length averages each kind of bond's median. The formation energy is from the elements' crystals and molecules, whose runs had their own cutoff and k-meshes, with no correction. The electrons' responses are plain r²SCAN's. The spectrum is of independent electrons on a finer mesh, with the empty bands raised by HSE06's shift. Tauc's line is fitted where α is 100,000 to 400,000 per cm. The index is at 1550 nm, from that spectrum alone. The index leaves out the defects' absorption, below the Tauc gap or under 0.25 eV in r²SCAN. A nearly gapless cell's index can be a fifth from the others'.", "check_against_measurements": {"summary": "Against measurements on chalcogenide films and glasses, this method's mean error, and its root-mean-square error in a change, were: density 3% low and 4% (32 cases, and 1 with no value); Young's modulus 14% low and 20% (32 cases); index 7% high and 11% (18 cases); dielectric constant κ 4% high and 24% (8 cases, and 2 with no value); Tauc gap 22% low and 29% (27 cases). Over amorphous materials of all sorts, they were 1% high and 2% for 50 bond lengths, and 1% high and 13% for 53 coordination numbers. Between like materials the Tauc gap did no better than predicting no change. There were too few cases to judge dielectric constant κ. No formation energy or thermal conductivity was compared.", "properties": {"density": {"bar": "met", "least_change_taken_as_resolved": "10%"}, "Young's modulus": {"bar": "missed, with an error in a change of 20%, against a bar of 13% and 44% for predicting no change", "least_change_taken_as_resolved": "22%"}, "refractive index": {"bar": "missed, with an error in a change of 11%, against a bar of 3.5% and 22% for predicting no change", "least_change_taken_as_resolved": "13%"}, "mean bond length": {"bar": "missed, with an error in a change of 2.7% among films, against a bar of 2% and 22% for predicting no change", "least_change_taken_as_resolved": "4%"}, "mean coordination number": {"bar": "missed, with an error in a change of 13% (15% among films), against a bar of 10% and 69% for predicting no change", "least_change_taken_as_resolved": "17%"}}, "failed": {"Tauc gap, between like materials": "an error in a change of 29%, against a bar of 9% and 24% for predicting no change"}}, "atoms_in_the_cell": {"Se": 16, "Si": 17, "Te": 67}, "density_g_per_cm3": 4.851, "youngs_modulus_gpa": 16.6, "mean_coordination": 2.42, "mean_bond_length_angstrom": 2.584, "formation_energy_ev_per_atom": -0.033, "refractive_index": 3.656, "tauc_gap_ev": 0.8, "bulk_modulus_gpa": 13.478, "shear_modulus_gpa": 6.41, "hse06_gap_between_levels_at_gamma_ev": 0.517, "failures": ["It gave no response to a field. Its ε∞ was very uneven or far too large, as a level in the gap can make it, and is left out."], "structure_from_the_learned_potential": {"cubic_cell_side_angstrom": 15.182, "positions_angstrom": {"Se": [[0.732, 13.142, 10.307], [14.527, 1.084, 12.016], [14.249, 7.224, 13.748], [7.519, 8.812, 4.331], [9.596, 14.374, 1.788], [11.793, 12.1, 3.941], [15.005, 10.134, 11.983], [2.735, 7.98, 12.913], [3.414, 11.5, 12.541], [13.943, 6.636, 2.295], [2.397, 9.473, 9.518], [12.628, 10.928, 14.516], [11.419, 5.345, 0.217], [12.015, 14.747, 14.49], [0.311, 13.37, 14.208], [12.286, 13.241, 11.366]], "Si": [[0.659, 14.414, 12.187], [11.664, 6.638, 2.083], [2.935, 13.111, 10.954], [6.064, 7.583, 3.028], [4.513, 10.354, 9.253], [14.861, 11.181, 14.006], [13.693, 5.705, 0.217], [11.648, 12.711, 13.51], [12.456, 0.156, 12.324], [10.554, 11.493, 5.777], [9.688, 8.158, 3.999], [2.09, 9.825, 11.751], [5.75, 4.009, 7.8], [1.704, 4.139, 14.577], [6.15, 7.745, 8.656], [1.135, 7.862, 14.559], [10.208, 13.767, 3.874]], "Te": [[6.285, 7.048, 14.32], [9.751, 5.539, 12.094], [0.926, 10.025, 0.685], [6.14, 9.152, 10.79], [5.317, 9.518, 7.039], [10.702, 8.946, 1.856], [12.458, 3.37, 9.948], [5.837, 3.785, 13.352], [0.564, 3.891, 8.459], [2.099, 7.877, 4.123], [2.173, 6.143, 0.86], [14.35, 9.113, 8.49], [6.096, 14.7, 13.275], [7.392, 6.089, 1.48], [11.119, 0.778, 4.799], [8.662, 0.445, 13.804], [10.816, 1.989, 11.782], [14.497, 14.446, 2.8], [11.333, 12.366, 8.039], [3.896, 12.812, 1.012], [4.495, 6.418, 4.631], [12.512, 7.336, 9.403], [10.839, 9.348, 10.435], [4.045, 2.707, 6.471], [3.466, 2.598, 0.252], [13.366, 3.582, 4.643], [3.033, 0.113, 12.218], [4.514, 9.192, 1.863], [7.386, 0.244, 7.85], [7.347, 4.9, 6.045], [6.313, 9.75, 15.011], [0.526, 5.542, 10.786], [1.384, 13.365, 6.736], [6.906, 0.664, 4.537], [14.506, 3.398, 14.924], [1.628, 10.675, 5.548], [10.616, 3.34, 7.935], [1.938, 2.746, 3.304], [8.152, 14.22, 10.353], [9.185, 12.091, 13.49], [13.849, 13.713, 6.389], [0.273, 2.04, 5.425], [8.738, 11.769, 9.341], [4.72, 12.257, 3.601], [14.213, 9.82, 5.729], [4.392, 14.612, 4.979], [6.997, 2.609, 9.518], [8.567, 12.091, 1.045], [13.527, 0.558, 8.287], [2.46, 4.109, 12.171], [5.563, 14.979, 0.793], [1.437, 0.6, 1.581], [4.498, 12.862, 9.017], [7.146, 5.291, 11.171], [10.628, 0.511, 7.933], [10.32, 5.692, 4.041], [13.824, 5.944, 6.183], [4.422, 5.858, 8.924], [2.699, 2.209, 8.963], [9.853, 8.176, 12.752], [8.36, 12.592, 5.147], [12.606, 1.199, 2.39], [1.352, 5.958, 6.366], [8.368, 6.696, 8.249], [10.709, 9.03, 6.157], [5.932, 3.169, 3.939], [7.854, 2.851, 14.961]]}}, "structure_relaxed_by_dft": {"cubic_cell_side_angstrom": 15.216, "positions_angstrom": {"Se": [[0.826, 13.167, 10.313], [14.675, 1.076, 11.986], [14.359, 7.134, 13.756], [7.588, 8.676, 4.462], [9.485, 14.392, 1.705], [11.75, 12.147, 3.899], [15.088, 10.136, 11.992], [2.8, 8.02, 12.959], [3.477, 11.508, 12.582], [14.034, 6.553, 2.298], [2.455, 9.529, 9.52], [12.664, 10.962, 14.479], [11.494, 5.348, 0.183], [12.093, 14.81, 14.491], [0.338, 13.379, 14.235], [12.356, 13.327, 11.358]], "Si": [[0.712, 14.409, 12.211], [11.751, 6.595, 2.087], [3.013, 13.143, 11.014], [6.132, 7.595, 3.024], [4.576, 10.394, 9.262], [14.905, 11.195, 14.001], [13.773, 5.638, 0.211], [11.709, 12.776, 13.493], [12.604, 0.189, 12.342], [10.541, 11.519, 5.744], [9.762, 8.141, 4.055], [2.155, 9.85, 11.764], [5.752, 4.041, 7.834], [1.742, 4.102, 14.591], [6.203, 7.771, 8.596], [1.18, 7.859, 14.577], [10.104, 13.759, 3.774]], "Te": [[6.281, 6.97, 14.4], [9.545, 5.491, 12.117], [0.873, 10.012, 0.682], [6.243, 9.185, 10.741], [5.342, 9.589, 7.017], [10.814, 8.925, 1.917], [12.492, 3.488, 9.926], [5.762, 3.764, 13.545], [0.624, 3.993, 8.467], [2.072, 7.897, 4.001], [2.248, 6.123, 0.822], [14.288, 9.541, 8.434], [6.089, 14.678, 13.479], [7.476, 6.086, 1.503], [10.972, 0.761, 4.734], [8.66, 0.391, 13.793], [11.074, 2.142, 11.922], [14.441, 14.591, 2.862], [11.344, 12.46, 7.976], [3.744, 12.852, 1.181], [4.453, 6.464, 4.575], [12.739, 7.49, 9.369], [10.812, 9.316, 10.396], [4.03, 2.646, 6.606], [3.445, 2.501, 0.281], [13.259, 3.581, 4.934], [3.083, 0.088, 12.333], [4.727, 9.322, 1.811], [7.417, 0.35, 7.853], [7.317, 4.826, 5.994], [6.535, 9.704, 14.965], [0.412, 5.512, 10.888], [1.36, 13.355, 6.709], [6.692, 0.488, 4.557], [14.579, 3.326, 14.982], [1.646, 10.59, 5.362], [10.51, 3.355, 8.023], [1.797, 2.922, 3.392], [8.355, 14.37, 10.283], [9.22, 12.21, 13.467], [13.887, 13.773, 6.295], [0.26, 2.121, 5.536], [8.799, 11.875, 9.281], [4.595, 12.239, 3.743], [14.222, 9.836, 5.643], [4.115, 14.583, 5.135], [6.985, 2.746, 9.652], [8.599, 12.023, 0.959], [13.545, 0.566, 8.18], [2.431, 4.083, 12.161], [5.543, 14.944, 0.975], [1.484, 0.69, 1.765], [4.59, 12.91, 9.079], [6.907, 5.294, 11.285], [10.604, 0.534, 7.908], [10.413, 5.679, 4.049], [13.88, 5.998, 6.332], [4.404, 5.955, 8.846], [2.665, 2.191, 9.058], [9.955, 8.115, 12.723], [8.32, 12.543, 5.112], [12.562, 1.29, 2.444], [1.386, 6.047, 6.347], [8.355, 6.617, 8.191], [10.747, 9.072, 6.209], [5.928, 3.055, 3.976], [7.857, 2.819, 15.014]]}}, "run_times": ["melt and quench on a learned NEP in LAMMPS, and an anneal on PET-MAD-S 1.6, 6 runs (100 atoms): 1,160 to 1,190 s each on 4 vCPUs (AMD EPYC).", "r²SCAN+rVV10 relaxation in VASP, 6 runs (100 atoms): 835 to 2,710 s each on 16 vCPUs (AMD EPYC, Intel Xeon).", "r²SCAN response to a field in VASP, with no result, 3 runs: 162 to 14,499 s each on 16 vCPUs (AMD EPYC).", "r²SCAN+rVV10 elastic constants in VASP, 6 runs (100 atoms): 964 to 1,635 s each on 16 vCPUs (AMD EPYC, Intel Xeon).", "HSE06 levels in VASP, 4 runs (100 atoms): 161 to 298 s each on 16 vCPUs (AMD EPYC, Intel Xeon).", "r²SCAN optical spectrum in VASP, 4 runs (100 atoms): 694 to 1,515 s each on 16 vCPUs (AMD EPYC, Intel Xeon).", "r²SCAN response to a field in VASP (100 atoms): 3,883 s on 16 vCPUs (AMD EPYC).", "r²SCAN+rVV10 force constants in VASP (100 atoms): 752 s on 16 vCPUs (AMD EPYC)."]}